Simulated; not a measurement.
{"formula": "Li2CaP2O7", "space_group": "R32", "property": "spin–orbit splittings at the band edges", "method": {"name": "r²SCAN with spin–orbit coupling", "program": "dft", "known_error": "In our tests on 11 semiconductors with no atom heavier than tellurium, r²SCAN's split-off energies were typically 5% under the measured ones (in Carrier and Wei, arXiv:cond-mat/0403409), while its gaps are usually too narrow, and its spin splittings have had only one test against measurement (Sakano et al., arXiv:1205.3005)."}, "notes": ["The bands, and so the gap, were made self-consistent with spin–orbit coupling, with no atom moved.", "Coordinates of k are in the reciprocal axes of the conventional cell.", "The remaining notes are on the crystal's structure and ground state.", "The gap in r²SCAN is typically 20 to 30% too narrow, by our tests."], "structure": {"cell": {"a": 5.127, "c": 21.018}, "sites": [["Li", "6c", 0, 0, 0.2468], ["Ca", "3a", 0, 0, 0], ["P", "6c", 0, 0, 0.4244], ["O", "3b", 0, 0, 0.5], ["O", "18f", 0.0034, 0.2864, 0.4042]], "relaxed_in": "r²SCAN", "starting_structure": "a calculated one from the Alexandria database"}, "values": {"r²SCAN_gap_without_the_coupling_eV": 5.75, "r²SCAN_gap_with_the_coupling_eV": 5.75, "valence_top_at": "near k = (0, 0, 0.62)", "conduction_bottom_at": "Γ", "valence_spin_splitting_meV": 8, "conduction_spin_splitting_meV": 0, "conduction_spin_splitting_coefficient_α_eV_Å": "under 0.05"}, "ground_state": {"method": "r²SCAN", "program": "dft", "energy_above_hull_meV_per_atom": 58, "magnetic_order": "none"}, "notes_on_the_results": {"notes": ["Without the coupling, neither edge is a threefold level that lies clear of the other bands, so no split-off energy is given.", "Spins at the valence edge: the band's two branches lie 8.5 meV apart. The edge lies 0.187 Å⁻¹ from Γ, where time reversal makes them meet, and 92 meV higher than the band there. That is more than the splitting, so the edge has been moved by something else, and no linear coefficient describes it.", "Spins at the conduction edge: the band's two branches lie within 1 meV of each other. Near Γ they have no splitting that is linear in k, or one with a coefficient under 0.05 eV Å."]}, "run_times": {"this_property": ["r²SCAN+SOC single point with band energies (12 atoms, 108 k-points, with a search for the band edges over many further k-points): 16 s on 16 vCPUs (Intel Xeon)."]}}